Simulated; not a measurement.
{"formula": "LiNb3O8", "space_group": "Cmcm", "property": "point defect", "of": {"defect": "Cl on O's site", "site": ["O", "4c", 0, 0.9208, 0.25]}, "method": {"name": "r²SCAN supercell at one k-point, searched from several starting structures in PBEsol, relaxed in VASP, given its energies by single points in our DFT code, corrected for its size, and set against HSE06's band edges", "program": "VASP 6.6.1 for the supercells' structures, with our DFT code for their energies, our DFT code for the band edges and the permittivity, and pydefect 0.10.1 for the correction", "known_error": "Twenty donors' levels were 0.15 eV from measured ones on average, but the seven deeper than 0.1 eV were 0.4 off and the worst 1.4; formation energies were 0.5 eV off for Schottky and Frenkel pairs, nearly all in halides, and a like calculation of neutral oxygen vacancies was 0.8 eV off. All those tests but the oxygen vacancies' had VASP's energies for the supercells, and not our DFT code's. The cells weren't relaxed again in our DFT code, which would usually change the energies only slightly."}, "notes": ["Only the nearest neighbours are listed, so longer bonds may be left out. In such a compound of Nb, HSE06's gap may be too wide as well as too narrow, and the levels' depths err with it. The edges' error also passes into the formation energies of charged states, and of those with a shallow or localised carrier.", "The remaining notes are on the crystal's structure and ground state.", "In a wide-gap oxide of Ti, V, Nb, Ta, Mo or W, the gap in r²SCAN is typically 0 to 15% below the measured edge of absorption, by our tests."], "caution": "Some of these results are doubtful; see the notes after them.", "structure": {"cell": {"a": 3.804, "b": 20.675, "c": 8.832}, "sites": [["Li", "4c", 0, 0.0139, 0.25], ["Nb", "4c", 0, 0.2596, 0.25], ["Nb", "8f", 0, 0.1274, 0.5562], ["O", "4c", 0, 0.788, 0.25], ["O", "4c", 0, 0.9208, 0.25], ["O", "8f", 0, 0.0645, 0.0746], ["O", "8f", 0, 0.2039, 0.0919], ["O", "8f", 0, 0.3469, 0.0909]], "relaxed_in": "r²SCAN", "starting_structure": "a guess, made by putting other elements into another crystal's structure, and relaxing or resizing it with learned potentials"}, "values": {"host_band_gap_eV": 4.15, "stable_charges": [1, 0], "further_charges_may_be_stable": true, "transition_levels": [{"charges": "+1/0", "above_valence_band_eV": 4.04, "below_conduction_band_eV": 0.11}], "formation_energy_with_fermi_level_at_valence_band_top_eV": {"+1": -2.7, "0": 1.33}, "formation_energy_with_fermi_level_in_mid_gap_eV": -0.63, "growth_for_these_energies": {"favours_the_defect": "most", "chemical_potentials_from_elements_at_0_K_eV": {"Cl": -1.87, "O": -3.2}, "in_equilibrium_with": ["the phases into which the crystal would decompose, in its place", "solid Nb₂O₅ from the Materials Project", "solid LiNbO₃ from the Materials Project", "solid LiCl from the Materials Project", "solid Nb₁₂O₂₉ from the Materials Project"]}, "unpaired_electrons": {"+1": 0, "0": 1}}, "ground_state": {"method": "r²SCAN", "program": "our DFT code", "energy_above_hull_meV_per_atom": 36, "magnetic_order": "none"}, "notes_on_the_results": {"notes": ["Charges from +1 to −1 were calculated, in a supercell of 72 atoms whose images lie 9.6 Å apart. There, at one mean-value k-point, away from Γ, VASP relaxed twelve defect structures with PBEsol, and then, with r²SCAN, the best at each charge that the defect held. A relaxation stops, often at its first step in the second functional, once it is predicted to gain under 4 meV more in the first or 8 meV in the second, and that gain is counted. One that runs out of steps may have up to 50 meV left. The size correction (after Kumagai and Oba) uses a static permittivity of 7 to 22 by axis. Of three sites it is on the one that is lowest at a charge of +1, by 0.00 and 2.87 eV in PBEsol. Its other charges were started only there, and on another site its levels may differ. Of the five sites that O has, only three were calculated.", "Aligned by the mean electrostatic potential, HSE06's valence-band top lies 0.70 eV below r²SCAN's, and its conduction-band bottom 0.36 eV above r²SCAN's, whose gap is 3.09 eV with the supercell's settings. Unless it is said below, a deep level stays put while those edges move, so its depth changes by that edge's shift.", "The formation energies and levels are from single points in our DFT code with r²SCAN, at the same k-point, on the structures that VASP relaxed: the perfect cell's and the defect's at a charge of +1, and also as the trapped electron distorts it. The elements' energies are our DFT code's too, as the chemical potentials are. The structures, the spins and the orbitals that decide which states count are VASP's. So are r²SCAN's own gap and band edges above.", "At the level (+1/0) the electron is localised on a single Nb (one with 1 Cl and 5 O neighbours), though it is at the point of spreading. Its energy is taken from the orbital that it fills, in the distorted cell with that orbital empty, since r²SCAN would spread it out, and moves with the conduction-band bottom from r²SCAN to HSE06. It isn't known whether the defect can turn negative, since no starting structure put a second electron into the first one's distortion.", "At a charge of +1, it has 1 Li at 2.45 Å, 2 Nb at 2.52 Å and 2 O at 2.90 Å, where O had 1 Li at 1.92 Å and 2 Nb at 1.98 Å, and lies 0.5 Å off the site, and one Li atom has moved 1.4 Å away from the defect's site. At a charge of 0 the defect has the localised electron. 52% of its orbital is on one Nb, with 16% on another Nb nearby. The first Nb's 5 bonds to O, of 1.76 to 2.45 Å, change by between −0.02 and +0.12 Å, and its bond to Cl, of 2.52 Å, shortens by 0.02 Å.", "These energies put the crystal 22 meV per atom above its competing phases of other formulas, which is within the functional's error, so it is taken as level with them, which narrows the chemical potentials' range or fixes them.", "At a charge of −1 the extra electrons spread widely from each of the search's usual starting structures that settled in PBEsol, whose conduction band lies too low. So four distorted starting structures were relaxed again at a k-point where that band lies 0.33 eV higher. None gave a settled structure with those electrons localised in the gap. A DX centre isn't ruled out.", "These further numbers aren't settled. The distortion that traps the electron costs 0.86 eV, so that its light would peak at 3.17 eV.", "Cl₂ and O₂ are taken as no richer than at 1000 K and 1 bar, and all else is at 0 K. With the Fermi level less than 2.70 eV above the valence-band top its energy is below zero, so it would form until it had pushed the Fermi level back. The supercell's shape and volume were held, and the strain around this Cl reaches its images, so the formation energies may be too high or too low.", "The remaining notes are on the crystal's structure and ground state.", "The crystal lies 36 meV per atom above another structure of this formula, a measured one (COD 9015591) in space group P2_1/c."]}, "run_times": {"this_property": ["Our DFT code, r²SCAN single point (24 atoms, 36 k-points): 11 s on 4 vCPUs (AMD EPYC).", "Our DFT code, HSE06 single point with band energies (24 atoms, 36 k-points, bands at 1 k-point): 84 s on 16 vCPUs (AMD EPYC).", "Our DFT code, r²SCAN single point with band energies (24 atoms, 80 k-points, bands at 4 k-points): 22 s on 4 vCPUs (AMD EPYC).", "Our DFT code, r²SCAN DFPT Γ-point phonons, permittivity and Born charges with their ground state (24 atoms, 36 k-points, further k-points of its own for the field's response): 49 s on 16 vCPUs (AMD EPYC).", "pydefect, finite-size charge corrections, 15 runs: 2 to 3 s each on 4 vCPUs (Intel Xeon), summing to 38 s.", "Our DFT code, r²SCAN single point, 3 runs (72 atoms, 1 k-point): from 12 s to 50 s (charged cell) on 4 vCPUs (Intel Xeon), summing to 88 s.", "Our DFT code, r²SCAN single point with band energies (24 atoms, 80 k-points, bands at 13 k-points): 28 s on 4 vCPUs (Intel Xeon).", "Its runs, timed or not, include those on the perfect crystal, and any on an element, but not those behind its hull of competing phases."]}}